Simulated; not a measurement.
{"formula": "Co2Sn3", "space_group": "P6_3/mmc", "property": "optical response and colour of a metal", "method": {"name": "r²SCAN", "program": "dft", "known_error": "In our tests on 21 metals, its reflectance near 633 nm missed the measured one by 4 percentage points in the median, but by 19 to 28 in copper, TiN and AuAl₂, and in an earlier test by 38 in VN."}, "notes": ["The spectrum is that of independent particles, without local fields or spin–orbit coupling. The free electrons' damping isn't calculated, but taken as 0.1 eV. The transitions between bands are smeared by 0.1 eV, and their lifetimes, which would smooth peaks and dips, are left out.", "A reflectance is a flat surface's at normal incidence, and the colour is that of its mirror reflection in daylight. They and ε are means over polarisations. The film is free-standing and has that mean ε, and the sunlight is AM1.5G. The sphere is far smaller than the wavelength, and a value for a range is a mean over photon energy.", "These are the figures of the magnetic order that is given, and can change much with that order. The plasma energy and colour can be far off if the moments are false.", "The lowest plasmon is taken as the first energy at which ε₁ rises through zero with an ε₂ under 2, or under 5 if that zero is sharp. The strongest peak of energy loss can lie far higher. Over 8 eV ε₁ often grazes zero, so the plasmon can be many eV wide, and another zero could have counted. Its energy hasn't been tested against measurement.", "The remaining notes are on the crystal's structure and ground state.", "r²SCAN puts the magnetic metals Cr, Fe and Co too low in energy beside many of their compounds, so one that has been made can seem unstable, most of all where that element is among its competing phases. r²SCAN puts grey tin, the reference for Sn, about 0.1 eV per atom too far below white tin, the metal (against the real difference in Mehl et al., arXiv:2010.07168). So a metal's formation energy can be about 0.1 eV too high for each Sn atom, as our fit to measured intermetallics also finds, with a wide scatter. That changes its energy above the hull only where elemental Sn is a competing phase.", "r²SCAN can give a metal moments that are too large, or that the real one lacks, and can choose the wrong order."], "structure": {"cell": {"a": 4.19, "c": 12.395}, "sites": [["Co", "4f", "1/3", "2/3", 0.1556], ["Sn", "2b", 0, 0, 0.25], ["Sn", "4f", "1/3", "2/3", 0.5701]], "relaxed_in": "r²SCAN", "starting_structure": "a calculated one from the Alexandria database"}, "values": {"unscreened_plasma_energy_of_free_electrons_eV": 3.94, "least_unscreened_plasma_energy_over_polarisations_eV": 1.35, "polarisation_of_plasmon_and_onset": "across c", "lowest_plasmon_eV": 15.27, "interband_onset_eV": null, "reflectance_percent": {"450 nm": 55, "550 nm": 53, "633 nm": 56, "650 nm": 57}, "permittivity_at_633_nm": {"ε1": 1.2, "ε2": 22}, "interband_ε2": {"0.5 eV": 40, "0.75 eV": 42, "1 eV": 32, "1.25 eV": 34, "1.5 eV": 29, "2 eV": 21, "3 eV": 19, "5 eV": 9.9}, "colour_CIELAB": {"L*": 78, "a*": 1, "b*": -1, "C*": 2}, "sunlight_absorbed_by_an_opaque_piece_percent": 42, "daylight_through_a_10_nm_film_percent": 20, "width_of_hyperbolic_range_eV": 0.14, "absorption_of_a_small_sphere_in_water_um2_per_um3": {"400 to 700 nm": 12, "700 to 1350 nm": 4.4}, "mean_interband_ε2_from_800_to_2500_nm": 36}, "ground_state": {"method": "r²SCAN", "program": "dft", "energy_above_hull_meV_per_atom": 89, "magnetic_order": "antiferromagnetic"}, "notes_on_the_results": {"notes": ["The free electrons' plasma energy is 3.94 eV (4.7 across c and 1.4 along c). The plasmon is given for light polarised across c, where the crystal conducts best. That polarisation's ε₁ first rises through zero at 1.01 eV, but with an ε₂ of 29 that is too damped to count as a plasmon. The lowest zero that is sharp, or has little loss, is the plasmon at 15.27 eV.", "Up to 8 eV, the mean ε₂ of the transitions between bands has a local peak of 48 at 0.6 eV. For light polarised across c, the ε₂ of the transitions between bands is already over 1 at 0.3 eV, the lowest energy that is looked at, so no onset is given. A clear window, in which it stays under 1 just above the plasmon, is looked for only where the plasmon lies under 5 eV.", "At 633 nm, by axis, ε is −4.2 + 22i across c and 12 + 21i along c. Depending on the polarisation, it reflects 59% across c and 50% along c, a contrast of 9 points.", "The absorption of a small sphere of it in water has no strong, clear peak between 0.5 and 5 eV, but rises to 49 μm² per μm³ by 5 eV. The sphere's plasmon needs ε₁ near −3.5 and a small ε₂.", "From 0.3 eV, the lowest energy that is looked at, to 0.44 eV the crystal is hyperbolic: ε₁ is negative for one polarisation and positive for another, and in both larger in size than ε₂. The loss matters least at 0.39 eV, where ε is −86 + 64i across c and 49 + 45i along c. Its upper end is set by the negative ε₁, and just beyond it ε is −53 + 56i across c."]}, "run_times": {"this_property": ["r²SCAN single point with independent-particle optics (10 atoms, 576 k-points, 153 bands, k·p interpolation between the k-points, spin-polarised): 5.1 min on 4 vCPUs (AMD EPYC)."]}}